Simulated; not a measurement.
{"formula": "Ca4Ag2Au5", "space_group": "P2/m", "property": "Mössbauer parameters", "of": {"nucleus": "197Au"}, "method": {"name": "r²SCAN", "program": "dft", "known_error": "Those of linear gold(I) were 11 to 38% too small, and those of square-planar gold(III) up to 1.9 mm/s off, most of all where the measured one is near zero."}, "notes": ["Spin–orbit coupling is left out, which can move the gradients at and beside Au. In our tests it moved some heavy elements' by next to nothing, and Bi's in Bi₂Se₃ by over half.", "Where the asymmetry is near 1, the signs and Vzz's axis say little.", "The line was fitted to shifts from −1.47 to +2.45 mm/s, so one outside that range may be further off."], "structure": {"cell": {"a": 7.551, "b": 3.975, "c": 8.538, "beta": 90.11}, "sites": [["Ca", "2m", 0.2364, 0, 0.6215], ["Ca", "2m", 0.2685, 0, 0.1272], ["Ag", "2n", 0.418, 0.5, 0.3649], ["Au", "1b", 0, 0.5, 0], ["Au", "2n", 0.0597, 0.5, 0.3423], ["Au", "2n", 0.3587, 0.5, 0.8807]], "relaxed_in": "r²SCAN", "starting_structure": "a calculated one from the Alexandria database"}, "values": {"sites": {"Au1": {"isomer_shift_mm_per_s": null, "quadrupole_splitting_mm_per_s": 3.42, "Vzz_1e21_V_per_m2": 29.5, "asymmetry": 0.75, "Vzz_axis": "along b"}, "Au2": {"isomer_shift_mm_per_s": null, "quadrupole_splitting_mm_per_s": 2.76, "Vzz_1e21_V_per_m2": 24.0, "asymmetry": 0.73, "Vzz_axis": "along b"}, "Au3": {"isomer_shift_mm_per_s": null, "quadrupole_splitting_mm_per_s": -3.07, "Vzz_1e21_V_per_m2": -25.3, "asymmetry": 0.97, "Vzz_axis": "towards a neighbouring Au"}}}, "ground_state": {"method": "r²SCAN", "program": "dft", "energy_above_hull_meV_per_atom": 68, "magnetic_order": "none"}, "notes_on_the_results": {"notes": ["The parameters are for atoms at rest. Velocities are for the γ ray of 77.3 keV. The splitting has the sign of eQVzz, for the ground level's tabulated quadrupole moment Q of +547 mb (Stone, IAEA, INDC(NDS)-0833, 2021). A site's number counts its element's sites in the structure's order.", "At Au1 the isomer shift comes out as +4.49 mm/s.", "At Au2 the isomer shift comes out as +5.41 mm/s.", "At Au3 the isomer shift comes out as +5.63 mm/s.", "By Löwdin's projections in the DFT code, Au1's d orbitals hold 9.73 electrons, and dxy + dx²−y² − (dxz + dyz)/2 − dz² is −0.03, with z along the axis of Vzz; Au2's d orbitals hold 9.73 electrons, and dxy + dx²−y² − (dxz + dyz)/2 − dz² is −0.01, with z along the axis of Vzz; Au3's d orbitals hold 9.73 electrons, and dxy + dx²−y² − (dxz + dyz)/2 − dz² is +0.01, with z along the axis of Vzz. These counts move charge from anions to cations, so they compare only between sites with like neighbours, and to about 0.03 electron. A positive imbalance makes Vzz more positive, but uneven p orbitals, which aren't counted, often outweigh it.", "The isomer shift is against a source in Pt, from the density at the nucleus by a straight line that is fitted to the measured shifts of 12 sites. It misses those by nearly a fifth of their range, so the shift isn't given as a value."]}, "run_times": {"this_property": ["r²SCAN single point with electric field gradients (11 atoms, 720 k-points): 46 s on 16 vCPUs (Intel Xeon).", "r²SCAN single point with electric field gradients on a coarser k-mesh as a check (11 atoms, 336 k-points): 46 s on 4 vCPUs (Intel Xeon).", "r²SCAN single point (11 atoms, 336 k-points): 23 s on 16 vCPUs (Intel Xeon).", "Together these used 21 vCPU-minutes."]}}